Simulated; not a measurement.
{"title": "A matched pair for the selective deposition of HfO₂: HfCl₄, with BuSH as the inhibitor, on Cu(111) and on H-terminated Si₃N₄", "precursor": "HfCl₄ [hafnium tetrachloride]", "inhibitor": "BuSH [butanethiol]", "co-reactant": "H₂O [water]", "series": ["Selective deposition: HfCl₄ [hafnium tetrachloride], after BuSH [butanethiol], on two surfaces. The first is bare Cu(111), and the second is each member in turn"], "method": "Plane-wave PAW DFT, on periodic slabs. Learned potentials quenched any glass and proposed the poses and paths, and r²SCAN+rVV10 refined the lowest, so it gives the structures, bond lengths and charges. The other functionals' energies are single points on those structures, with hybrids only where the slab has a gap. A lower pose or path may exist, and only a few sorts of first reaction were searched. On a layer those were up to three sorts at what is left of the surface, and one attack on the inhibitor.", "known_errors": "Such calculations failed our test of whether they predict a measured selectivity. A kinetic rule, which we fixed beforehand, turned their energies into a call of growth on one surface, on the other, or with no selectivity. It was right for 22 of 50 published cases (44%), where always saying “no selectivity” is right for 25. Of the 25 selective cases it got 6 and had 3 backwards, and it called 9 of the other 25 selective. Where all the functionals agreed it was right for 19 of 38. On 24 further cases it got 11, as does that same guess. This tests the slabs, the energies and that rule together, and says nothing of any one energy's accuracy. The simpler comparisons of rates that are given here weren't tested themselves, and neither they nor the methods' agreement should be read as a forecast of whether or where a film grows. Each surface is one small, ideal patch, which is taken to stay as it is. A rate is that of the most reactive site that was found, however scarce, so a face with few such sites can seem as reactive as one with many. Steps, grain boundaries, dirt, later reactions, the precursor's decomposition in the gas and the growth of nuclei are left out, so a ratio of first steps' rates isn't a film's selectivity. This method's transition states missed our check against measurements: r²SCAN+rVV10 put 18 of 19, mostly of small molecules on silicon and metals, lower against the gas than experiments do, and was off by 0.38 eV on average (76% of their mean size, or 3.7 decades in a rate at 250 °C), and rev-vdW-DF2 by 0.30 eV (59%). A second check judged r²SCAN+rVV10's mean errors by pass marks that we fixed beforehand. Its measurements are mostly of small molecules, and its desorptions mostly of weakly bound ones, near 200 K. The 55 free-energy barriers to desorption from metals were 22% off, mostly too high, which passes, but is no better than guessing one value for all (rev-vdW-DF2 was 30% off, mostly too low, and misses). Without Au and Ag r²SCAN+rVV10's error is 32%, which would miss. The 31 on bare oxides and graphite were 18% off, which passes (rev-vdW-DF2 was 29% off, and misses). The 20 prefactors of desorption were 1.5 decades off, mostly too high, which only just passes, but is no better than guessing one value for all. The 16 free-energy barriers to a first reaction on metals were 26% off, mostly too low, which misses (rev-vdW-DF2 was 26% off, mostly too low, and misses). The 14 free-energy barriers to a layer's decomposition on metals were 51% off, mostly too high, which misses, and is no better than guessing one value for all (rev-vdW-DF2 was 50% off, and misses). The worst was four times too high, in a perfect layer that left its fragments no free site, and 3 more layers gave no value. The 10 chances that a precursor reacts at a collision were 4.2 decades off, too high in 8, which misses, and is no better than guessing one value for all (rev-vdW-DF2 was 4.0 decades off, too high in 8, and misses). About half of those references are our estimates from the dose that saturates a face, whereas the calculation is for its best site. The 12 chances that H₂ or CH₄ reacts at a collision with a metal were 1.6 decades off, too high in 12, which passes (rev-vdW-DF2 was 1.0 decades off, too high in 10, and passes). The 43 full layers' densities were 27% off, which misses. On metals the outcome was right for 42 of 43 molecules that react on heating, and 18 of 27 that leave whole, which misses. Another 5 of its slowest cases hadn't ended. No rate was checked for a precursor of Mo, Ru or Hf, on a native oxide, or for any precursor on a layer.", "definitions": "Energies are electronic ones, in eV, with no zero-point term. A binding energy, a top and a reaction energy count from the surface and the molecule apart, and are negative where they lie lower. A reaction's top is its highest saddle, or what stands in for one, and its products may lie higher still. Its barrier is that top above the whole molecule's bound state, as it's given. No barrier was searched between that state and the gas or a path's start, so the desorption barrier is taken as the binding's size. A reaction's values are those of the site where its path was followed, and its product may lie lower at another. A table of the fastest reaction's rates takes each method's own fastest at each temperature. But on a layer each reaction's way in from the gas was followed too, and gives the top where it's the harder step. A layer's loss counts from the intact layer, with any co-reactant apart. It's that of one of the better-held molecules, so a weaker one may go sooner, and the last ones later. A method that has no value for it is given r²SCAN+rVV10's in the fates. Those and the uptakes are a freshly dosed layer's, before any co-reactant. A star marks what is bound to the surface, and ·H a molecule or ligand that has taken up a hydrogen.", "rates": {"about": "Rates are by transition-state theory, from each named method's energies on r²SCAN+rVV10's structures, with a value for each temperature. The spread is the range of the methods' logarithms. rev-vdW-DF2 and optB88-vdW are close kin, so their agreement shows little. Gases are ideal, with their translation, rigid rotation, symmetry number and spin. Calculated vibrations are r²SCAN+rVV10's harmonic ones, of the whole molecule and of the surface's light atoms that it engages. A small imaginary one counts as real, and any under 50 cm⁻¹ is raised to that. Vibrations from the clean face are r²SCAN+rVV10's harmonic ones for the same sort of state without the inhibitor, so they leave out any entropy that crowding takes. Estimated vibrations come from a rule of ours, which turns a gas's rigid motions into soft vibrations and is fitted to calculated ones, so their prefactors are only typical ones. On 919 calculated states, most of them outside that fit, it misses the free energy's thermal part by 12% on average (about 13-fold in a rate at 280 °C), and by far more with bulky ligands, so it's shifted to match a like calculated state where there is one. Every site is taken to cover 0.2 nm², to match the calculated one, to ignore its neighbours and to trap each molecule that strikes it while it's empty. Desorption follows from that by detailed balance. “At once” marks a constant over kT/h, about 10¹³ s⁻¹, where this theory fails and no spread is given. A reaction's rate is how fast an unreacted site is converted for good, if that were its only reaction. A product can fall back until its by-product leaves, or until a further step uses it up, which is assumed to take a second. Only the time that a site spends unreacted is counted, so a rate can exceed that step's. A layer's group that leaves as a molecule counts as lost only once it's in the gas. An H atom that splits off an arriving molecule on a metal is assumed not to return. The rate includes the wait for a molecule, so it can't exceed the collisions, and methods that all reach that limit may still differ on the barrier. Tunnelling, other conformers and a weakly bound molecule's free gliding are left out, so the spread isn't the whole error. These are single steps on an ideal face, and not rates of growth.", "celsius": [150, 250, 350], "pressures_Pa": {"precursor": 10, "inhibitor": 100, "co-reactant": 100}}, "surfaces": {"Cu(111)": {"is": "bare Cu(111)", "work_function_eV": {"r²SCAN+rVV10": 4.93}}, "H-terminated Si₃N₄": {"is": "β-Si₃N₄(0001) with 6.0 Si–H and 6.0 NH per nm²", "note": "The crystal's own narrow channels run straight through the slab, to its held back.", "slab's_band_edges_from_the_vacuum_eV": {"r²SCAN+rVV10": {"highest_filled": -5.17, "lowest_empty": -0.59}, "HSE06-D3(BJ)": {"highest_filled": -5.73, "lowest_empty": -0.74}}}}, "precursor_on_the_clean_surfaces": {"Cu(111)": {"cell": "0.88 nm², 64 atoms before the gas, 4×4 k-points and 510 eV", "whole_molecule": {"held_by": "4 bonds between its Hf and the face's Cu and 3 bonds between its Cl and the face's Cu", "shortest_distances_Å": {"its Hf to the face's Cu": 2.51, "its Cl to the face's Cu": 2.43}, "its_most_stretched_bond": "Hf–Cl, by 8%", "bader_charge_of_the_bound_molecule_e": -0.3, "binding_energy_eV": {"r²SCAN+rVV10": -1.24, "rev-vdW-DF2": -0.72, "optB88-vdW": -0.78, "spread": "0.52 eV (42%)"}, "vibrations": "calculated", "desorption": {"log10_prefactor_per_second_at_250_C": 16.5, "log10_rate_constant_per_second": {"r²SCAN+rVV10": [3.0, 5.6, 7.4], "rev-vdW-DF2": [9.2, 10.6, 11.6], "optB88-vdW": [8.5, 10.1, 11.1], "spread": [6.2, 5.0, 4.2]}}}, "fastest_reaction_by_r²SCAN+rVV10_at_250_C": {"equation": "HfCl₄ → HfCl₃* + Cl*", "doubts": ["Some of these results are doubtful; see the notes after them."], "sort": "scission of its Hf–Cl bond", "lengths_at_its_top_Å": {"Hf–Cl, parting": 2.95}, "bader_charge_of_the_gas's_atoms_at_its_end_e": -0.21, "reaction_energy_eV": {"r²SCAN+rVV10": -1.19, "rev-vdW-DF2": -0.71, "optB88-vdW": -0.77, "spread": "0.48 eV (40%)"}, "vibrations": "calculated", "log10_prefactor_per_second_at_250_C": 12.8, "notes_on_the_results": {"doubts": ["By r²SCAN+rVV10 at 250 °C its product mostly falls back, so its rate rests on the assumed further step, and would be higher if that is quicker, as when its parts move apart on the metal or one of them desorbs."]}}}, "H-terminated Si₃N₄": {"cell": "1.50 nm², 141 atoms before the gas, 1×1 k-points and 510 eV", "whole_molecule": {"held_by": "1 hydrogen bond between its Cl and the face's H", "shortest_distances_Å": {"its Cl to the face's H": 2.56}, "bader_charge_of_the_bound_molecule_e": -0.05, "binding_energy_eV": {"r²SCAN+rVV10": -0.66, "rev-vdW-DF2": -0.56, "optB88-vdW": -0.73, "HSE06-D3(BJ)": -0.89, "ωB97M-V": -0.74, "spread": "0.33 eV (50%)"}, "vibrations": "calculated", "desorption": {"log10_prefactor_per_second_at_250_C": 16.3, "log10_rate_constant_per_second": {"r²SCAN+rVV10": [9.6, 10.9, 11.8], "rev-vdW-DF2": [10.8, 11.9, 12.6], "optB88-vdW": [8.8, 10.3, 11.2], "HSE06-D3(BJ)": [7.0, 8.8, 10.0], "ωB97M-V": [8.8, 10.2, 11.2], "spread": [3.8, 3.1, 2.6]}}}, "fastest_reaction_by_r²SCAN+rVV10_at_250_C": {"equation": "Si–H* + HfCl₄ → Si–Cl* + HfHCl₃", "sort": "a swap of its Cl for the hydrogen of the face's Si–H", "lengths_at_its_top_Å": {"Si–H, parting": 1.62, "Si–Cl, forming": 2.53, "Hf–H, forming": 1.96}, "reaction_energy_with_the_by_product_in_the_gas_eV": {"r²SCAN+rVV10": 1.05, "rev-vdW-DF2": 1.03, "optB88-vdW": 1.03, "HSE06-D3(BJ)": 0.94, "ωB97M-V": 0.92, "spread": "0.13 eV (12%)"}, "desorption_barrier_of_the_by_product_eV": {"r²SCAN+rVV10": 0.74, "rev-vdW-DF2": 0.61, "optB88-vdW": 0.73, "HSE06-D3(BJ)": 0.91, "ωB97M-V": 0.83, "spread": "0.30 eV (41%)"}, "vibrations": "calculated", "log10_prefactor_per_second_at_250_C": 11.4}, "other_reactions": [{"equation": "N–H* + HfCl₄ → N–HfCl₃* + HCl", "doubts": ["Some of these results are doubtful; see the notes after them."], "r²SCAN+rVV10": {"reaction_energy_with_the_by_product_in_the_gas_eV": 0.28}, "notes_on_the_results": {"doubts": ["Another proposed path, which might be lower, came to nothing in DFT."]}}, {"equation": "Si–H* + HfCl₄ → Si–HfCl₃* + HCl", "r²SCAN+rVV10": {"reaction_energy_with_the_by_product_in_the_gas_eV": 1.73}}]}}, "inhibitor_on_the_clean_surfaces": {"Cu(111)": {"cell": "0.88 nm², 64 atoms before the gas, 4×4 k-points and 510 eV", "whole_molecule": {"held_by": "1 bond between its S and the face's Cu", "shortest_distances_Å": {"its S to the face's Cu": 2.34}, "bader_charge_of_the_bound_molecule_e": 0.05, "binding_energy_eV": {"r²SCAN+rVV10": -1.14, "rev-vdW-DF2": -0.9, "optB88-vdW": -1.0, "spread": "0.24 eV (21%)"}, "vibrations": "calculated", "desorption": {"log10_prefactor_per_second_at_250_C": 17.3, "log10_rate_constant_per_second": {"r²SCAN+rVV10": [4.6, 7.0, 8.7], "rev-vdW-DF2": [7.4, 9.3, 10.6], "optB88-vdW": [6.3, 8.4, 9.9], "spread": [2.8, 2.3, 1.9]}}}, "fastest_reaction_by_r²SCAN+rVV10_at_250_C": {"equation": "BuSH → SBu* + H*, by S–H scission", "doubts": ["Some of these results are doubtful; see the notes after them."], "sort": "scission of its S–H bond", "lengths_at_its_top_Å": {"S–H, parting": 1.67}, "bader_charge_of_the_gas's_atoms_at_its_end_e": -0.68, "reaction_energy_eV": {"r²SCAN+rVV10": -1.89, "rev-vdW-DF2": -1.42, "optB88-vdW": -1.44, "spread": "0.47 eV (25%)"}, "vibrations": "calculated", "log10_prefactor_per_second_at_250_C": 13.1, "notes_on_the_results": {"doubts": ["Its reaction energy is that of a lower form of the product, to which no way was calculated."]}}, "other_reactions": [{"equation": "BuSH → SH* + C₄H₉*", "doubts": ["Some of these results are doubtful; see the notes after them."], "r²SCAN+rVV10": {"reaction_energy_eV": -1.34}, "notes_on_the_results": {"doubts": ["At 250 °C its product mostly falls back.", "Its reaction energy is that of a lower form of the product, to which no way was calculated."]}}]}, "H-terminated Si₃N₄": {"cell": "1.50 nm², 141 atoms before the gas, 1×1 k-points and 510 eV", "whole_molecule": {"held_by": "1 hydrogen bond between its S and the face's H", "shortest_distances_Å": {"its S to the face's H": 2.64}, "bader_charge_of_the_bound_molecule_e": 0.01, "binding_energy_eV": {"r²SCAN+rVV10": -0.56, "rev-vdW-DF2": -0.53, "optB88-vdW": -0.68, "HSE06-D3(BJ)": -0.67, "ωB97M-V": -0.63, "spread": "0.15 eV (27%)"}, "vibrations": "calculated", "desorption": {"log10_prefactor_per_second_at_250_C": 16.7, "log10_rate_constant_per_second": {"r²SCAN+rVV10": [11.3, 12.4, 13.0], "rev-vdW-DF2": [11.7, 12.6, "at once"], "optB88-vdW": [9.9, 11.2, 12.1], "HSE06-D3(BJ)": [9.9, 11.2, 12.1], "ωB97M-V": [10.4, 11.7, 12.4], "spread": [1.8, 1.4, null]}}}, "fastest_reaction_by_r²SCAN+rVV10_at_250_C": {"equation": "Si–H* + BuSH → Si–SBu* + H₂", "sort": "coupling of its S–H with the face's Si–H, which frees H₂", "lengths_at_its_top_Å": {"Si–H, parting": 1.71, "S–H, parting": 1.74, "H–H, forming": 0.93, "S–Si, forming": 2.59}, "reaction_energy_with_the_by_product_in_the_gas_eV": {"r²SCAN+rVV10": -0.69, "rev-vdW-DF2": -0.67, "optB88-vdW": -0.77, "HSE06-D3(BJ)": -0.76, "ωB97M-V": -0.69, "spread": "0.10 eV (14%)"}, "desorption_barrier_of_the_by_product_eV": {"r²SCAN+rVV10": 0.06, "rev-vdW-DF2": 0.07, "optB88-vdW": 0.09, "HSE06-D3(BJ)": 0.08, "ωB97M-V": 0.08, "spread": "0.03 eV"}, "vibrations": "calculated", "log10_prefactor_per_second_at_250_C": 11.6}, "other_reactions": [{"equation": "BuSH → SBu* + H*, by S–H scission, opening one of the face's Si–N bonds", "r²SCAN+rVV10": {"reaction_energy_eV": 0.52}, "notes_on_the_results": {"doubts": ["At 250 °C its product mostly falls back.", "A path with a saddle 0.18 eV lower was passed over, for its poorer product or its other stages."]}}]}}, "inhibitor_layers": {"Cu(111)": {"form": "a layer of C₄H₉S from BuSH, held by S–Cu bonds (BuSH → C₄H₉S* + ½ H₂)", "molecules_in_the_cell": 9, "molecules_per_nm2": 6.1, "height_Å": 7.9, "bonds_to_the_face": {"S–Cu": {"for_each_molecule": 3.0, "mean_Å": 2.31}}, "share_of_the_face_hidden_from_above": 0.97, "widest_opening_from_above_Å": 0.4, "widest_opening_with_one_missing_Å": 2.2, "energy_of_adding_the_first_eV": {"r²SCAN+rVV10": -1.59, "rev-vdW-DF2": -1.2, "optB88-vdW": -1.23, "spread": "0.39 eV (25%)"}, "loss_by_heat": {"equation": "C₄H₉S* → C₄H₉* + S*", "doubts": ["Some of these results are doubtful; see the notes after them."], "reaction_energy_eV": {"r²SCAN+rVV10": 1.39, "rev-vdW-DF2": 1.29, "optB88-vdW": 1.25, "spread": "0.14 eV (10%)"}, "vibrations": "calculated and estimated", "log10_rate_of_crossing_its_top_per_molecule_per_second": {"r²SCAN+rVV10": [-5.1, -1.6, 0.7], "rev-vdW-DF2": [-3.7, -0.5, 1.7], "optB88-vdW": [-3.4, -0.3, 1.9], "spread": [1.7, 1.3, 1.2]}, "notes_on_the_results": {"doubts": ["By r²SCAN+rVV10 at 250 °C its product mostly falls back, so its rate of crossing is an upper limit on its decomposing by this path.", "In C₄H₉S* → C₄H₉* + S* nothing was followed to the gas. Its products lie where the path ended, which may be far above their lowest places. So the molecule may decompose nearly as fast as it crosses that top."]}}, "loss_by_H₂O": {"equation": "C₄H₉S* + H₂O → BuSH + OH*", "doubts": ["Some of these results are doubtful; see the notes after them."], "reaction_energy_with_the_by_product_in_the_gas_eV": {"r²SCAN+rVV10": 1.75, "rev-vdW-DF2": 1.65, "optB88-vdW": 1.76, "spread": "0.11 eV (6%)"}, "the_same_with_the_product_settled_to_a_lower_form_which_the_rates_do_not_use_eV": {"r²SCAN+rVV10": 1.51, "rev-vdW-DF2": 1.42, "optB88-vdW": 1.52, "spread": "0.10 eV (7%)"}, "vibrations": "calculated", "notes_on_the_results": {"doubts": ["A stretch of its way has no located saddle, and a higher one may lie there.", "This is of H₂O's binding. No bound state of the whole molecule was found."]}}}, "H-terminated Si₃N₄": {"no_layer": "No layer was built, since by r²SCAN+rVV10 the whole molecule leaves within a second even at 100 °C, and no reaction that was found would leave a lasting product within an hour at 1 kPa and up to 400 °C."}}, "precursor_on_a_full_layer": {"Cu(111)": {"note": "These take the layer as given, though r²SCAN+rVV10 doesn't show it to stay at 350 °C.", "cell": "1.48 nm², with 234 atoms in the slab and its layer, 2×2 k-points and a cutoff of 510 eV", "whole_molecule": {"held_by": "no bond or hydrogen bond, going by distances", "shortest_distances_Å": {"its Hf to an inhibitor's H": 2.91}, "height_of_its_Hf_above_the_undisturbed_layer's_highest_heavy_atom_Å": 3.7, "bader_charge_of_the_bound_molecule_e": -0.02, "binding_energy_eV": {"r²SCAN+rVV10": -0.3, "rev-vdW-DF2": -0.29, "optB88-vdW": -0.44, "spread": "0.15 eV (50%)"}, "vibrations": "estimated", "desorption": {"log10_rate_constant_per_second": {"r²SCAN+rVV10": ["at once", "at once", "at once"], "rev-vdW-DF2": ["at once", "at once", "at once"], "optB88-vdW": [12.5, "at once", "at once"]}}}, "fastest_reaction_by_r²SCAN+rVV10_at_250_C": {"equation": "HfCl₄ → HfCl₃* + Cl*", "doubts": ["Its way in between the inhibitors wasn't followed all the way from the gas, and may have a higher point.", "Some of these results are doubtful; see the notes after them."], "sort": "scission of its Hf–Cl bond", "lengths_at_its_top_Å": {"Hf–Cl, parting": 3.44}, "vibrations": "from the clean face and estimated", "log10_prefactor_per_second_at_250_C": 12.7, "notes_on_the_results": {"doubts": ["Its product is a neutral HfC₄H₉SCl₃ with no bond to the face or the layer, which could desorb. That wasn't calculated, so its rate isn't that of anything's staying, and leaves out any escape before that product falls back.", "The search moved inhibitors by up to 2.3 Å across the face, and the energies include that. No barrier to those moves was calculated, so the layer may block more than this shows.", "Other bonds changed too, or an inhibitor was pushed up, and the energies include that."]}}}}, "precursor_on_a_layer_with_one_molecule_missing": {"Cu(111)": {"note": "These take the layer as given, though r²SCAN+rVV10 doesn't show it to stay at 350 °C.", "cell": "1.48 nm², with 220 atoms in the slab and its layer, 2×2 k-points and a cutoff of 510 eV", "not_searched": ["The products of scission of its Hf–Cl bond didn't keep their bonds as DFT relaxed them."], "whole_molecule": {"held_by": "no bond or hydrogen bond, going by distances", "shortest_distances_Å": {"its Hf to an inhibitor's H": 3.04}, "height_of_its_Hf_above_the_undisturbed_layer's_highest_heavy_atom_Å": 1.5, "bader_charge_of_the_bound_molecule_e": 0.01, "binding_energy_eV": {"r²SCAN+rVV10": -0.52, "rev-vdW-DF2": -0.45, "optB88-vdW": -0.69, "spread": "0.24 eV (46%)"}, "vibrations": "estimated", "desorption": {"log10_prefactor_per_second_at_250_C": 16.5, "log10_rate_constant_per_second": {"r²SCAN+rVV10": [11.6, 12.6, "at once"], "rev-vdW-DF2": [12.4, "at once", "at once"], "optB88-vdW": [9.6, 10.9, 11.8], "spread": [2.8, null, null]}}}}}, "comparison": {"about": "These are calculated steps on ideal slabs, and no forecast of whether or where a film grows, even where the methods agree. A rule that we built on such steps called 22 of 50 published cases of selective deposition rightly (44%), where always saying “no selectivity” gets 25. What follows comes from the same states as the rates above. The precursor's uptake is how often an empty site gains it for at least a second. Where the bound molecule stays that long, every collision is assumed to count, less any that a calculated saddle before that state turns back. Otherwise it's the collisions times the chance of its likeliest reaction that leaves its central atom there. It has a range where a product can fall back or carry that atom off, or where the whole molecule, if it ignored its neighbours, would fill most sites but leaves within a second, as the further step that uses that state up takes a second or no time. Where r²SCAN+rVV10 has a by-product leave within that second, its calculated exit is the further step, and gives no range. By our own criterion the inhibitor stays where a lone molecule takes the layer's form within 100 s at 100 Pa, and then can't return to the gas within a second. A form that loses an H to a metal, or an acidic one to a bare metallic nitride's N or a metal's adsorbed O (whose hop to the metal is assumed), stays instead unless it's over 0.2 eV uphill in free energy, with that H adsorbed or gone as H₂ at 0.1 Pa, and always where we lack the H's energy. The layer is then taken to be complete, unless heat removes one of its molecules, or takes one over the top of a scission on a metal (other than a β hydrogen's), within a second, which may only thin it, and the precursor then has no rate. Nor has it where a form that wouldn't last crosses such a top, or loses one of two fragments other than H, sooner than it returns to the gas. Otherwise, where no form stays the surface is taken to be clean, though a few molecules may still break there, and where only another form does, whose layer wasn't calculated, the precursor has no rate. A layer is full by our own cut-off on what a further molecule gains, and a missing molecule's site is as it was before the inhibitor came. Further bonds, cross-links and reactions of a molecule's leftover ligands are left out, and only a few sorts of loss were searched. A form that has given off a by-product is assumed not to return, though on a hydroxylated oxide it might, by taking a neighbouring OH's proton.", "the_inhibitor's_fate": {"Cu(111)": {"r²SCAN+rVV10": ["stays", "stays", "may decompose"], "rev-vdW-DF2": ["stays", "stays", "may decompose"], "optB88-vdW": ["stays", "stays", "thins or decomposes"]}, "H-terminated Si₃N₄": {"r²SCAN+rVV10": ["reacts too slowly to stay", "reacts too slowly to stay", "reacts too slowly to stay"], "rev-vdW-DF2": ["reacts too slowly to stay", "reacts too slowly to stay", "reacts too slowly to stay"], "optB88-vdW": ["reacts too slowly to stay", "reacts too slowly to stay", "reacts too slowly to stay"], "HSE06-D3(BJ)": ["reacts too slowly to stay", "reacts too slowly to stay", "reacts too slowly to stay"], "ωB97M-V": ["reacts too slowly to stay", "reacts too slowly to stay", "reacts too slowly to stay"]}}, "log10_of_the_precursor's_uptake_on_Cu(111)_over_that_on_H-terminated Si₃N₄": {"without the inhibitor": {"r²SCAN+rVV10": ["14.3 to 24.3", "9.5 to 20.6", "6.2 to 18.1"], "rev-vdW-DF2": ["9.3 to 24.8", "5.5 to 21.0", "2.8 to 18.4"], "optB88-vdW": ["9.0 to 23.6", "5.2 to 20.1", "2.6 to 17.6"], "spread": [5.3, 4.3, 3.6]}}, "at_250_C": {"the inhibitor": "By r²SCAN+rVV10, on Cu(111) the inhibitor stays, and on H-terminated Si₃N₄ it reacts too slowly to stay. On Cu(111) heat breaks up a better-held molecule of the layer in very roughly 10^2 s (C₄H₉S* → C₄H₉* + S*, +1.4 eV), though its fragments lie so high, where its path ended, that they would nearly always rejoin. What that leaves can differ from the calculated gap.", "without the inhibitor": "By r²SCAN+rVV10, on Cu(111) the precursor is taken up by reacting (HfCl₄ → HfCl₃* + Cl*), at about 10^-1 s⁻¹, or at about 10^4 s⁻¹ if that product, which can fall back, is used up at once. On H-terminated Si₃N₄ the precursor is taken up by reacting (N–H* + HfCl₄ → N–HfCl₃* + HCl), at under 10^-10 s⁻¹. On H-terminated Si₃N₄ that reaction may have an easier way than the one that is given, so the rate may be too low. Its calculated uptake is at least tenfold faster on Cu(111) by all 3 methods."}}, "run_times": {"about": "Measured hours of all the calculations that this pair draws on, most of which other records share. A card is a GPU.", "programs": ["dft", "dft", "PET-MAD-S 1.6.0", "dft-python", "simple-dftd3 1.7"], "r²SCAN+rVV10": {"core_hours": 1101.31}, "rev-vdW-DF2": {"core_hours": 181.33}, "optB88-vdW": {"core_hours": 182.32}, "HSE06-D3(BJ)": {"core_hours": 29.24}, "ωB97M-V": {"core_hours": 130.83}, "searches, and other runs": {"core_hours": 907.15, "card_hours": 0.2}}}